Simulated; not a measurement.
{"formula": "WS2", "space_group": "P6_3/mmc", "property": "a dopant's or impurity's charge states, levels and formation energy", "of": {"defect": "Ca on W's site"}, "series": ["Guests on W's site in WS2 (P6_3/mmc)", "Ca on W's site in different crystals"], "results": {"r²SCAN+rVV10": {"method": {"name": "r²SCAN+rVV10 supercell at one k-point, searched from several starting structures in PBEsol, corrected for its size, and set against HSE06's band edges, with the energies of the states that are stable or nearly so from a larger supercell of 114 atoms at four k-points", "program": "VASP 6.6.1 for the supercells and the alignment of the band edges, and our DFT code for the host's permittivities, gap in HSE06 and competing phases, with our own scripts for the search, the relaxations and the size correction", "known_error": "As it's run here, against 16 measured levels of s and p elements on a site (12 in Si or Ge), this method was 0.09 eV off on average, or 7% of the gap (34% at worst), where guessing mid-gap is 31% off. That passed our mark. It gave no value for 2 more. The tests of the method as it's run here weren't blind: the calculation, and our rules for which values count, were refined after results on those cases had been seen, though nothing was fitted to them. Formation energies were checked only for 8 interstitial 3d metals in Si, and were 0.43 eV (16%) from measured ones on average, and mostly too low.", "formation_energies": "They are VASP's, all lowered by 0.09 eV, which is our DFT code's difference from it on single points at a charge of −2, each with its own elements. That is because VASP's PAW files here are lighter."}, "values": {"host_band_gap_in_HSE06_eV": 1.58, "stable_charges": [0, -1, -2], "further_charges_may_be_stable": true, "transition_levels": [{"charges": "0/-1", "above_valence_band_eV": 0.24, "below_conduction_band_eV": 1.34}, {"charges": "-1/-2", "above_valence_band_eV": 0.68, "below_conduction_band_eV": 0.9}], "formation_energy_with_fermi_level_at_valence_band_top_eV": {"+1": 5.26, "0": 4.78, "-1": 5.01, "-2": 5.7}, "formation_energy_with_fermi_level_in_mid_gap_eV": 4.12, "growth_for_these_energies": {"favours_the_defect": "most", "chemical_potentials_from_elements_at_0_K_eV": {"Ca": -4.95, "W": -2.74}, "in_equilibrium_with": ["elemental S", "solid CaS from the Materials Project"]}, "unpaired_electrons": {"0": 2, "-1": 1, "-2": null}, "capture_of_a_carrier": {"check_of_the_relaxation_energy": {"method": "r²SCAN+rVV10 in VASP, on its own structures, corrected for each cell's size", "in_the_first_supercell_at_one_k_point_eV": 0.05, "in_114_atoms_with_four_k_points_eV": 0.02}, "charge_before": -1, "captures": "electron", "zero_phonon_line_eV": 0.9, "relaxation_energy_eV": 0.05, "mean_phonon_energy_meV": null, "huang_rhys_factor": null, "classical_barrier_to_nonradiative_capture_eV": null, "emission_peak_if_radiative_eV": 0.84, "emission_width_at_300_K_eV": 0.12}}, "bader_charges": {"method": "Bader's partition of r²SCAN+rVV10's density in our DFT code, on VASP's structures and spins, in units of e. They are usually much smaller than formal charges.", "by_the_cell's_charge": {"0": {"guest": 1.31, "atom_that_it_replaces": 1.46, "nearest_neighbours": [{"element": "S", "count": 6, "mean_charge": -0.78, "in_the_perfect_crystal": -0.73}]}, "−1": {"guest": 1.3, "atom_that_it_replaces": 1.46, "nearest_neighbours": [{"element": "S", "count": 6, "mean_charge": -0.81, "in_the_perfect_crystal": -0.73}]}, "−2": {"guest": 1.28, "atom_that_it_replaces": 1.46, "nearest_neighbours": [{"element": "S", "count": 6, "mean_charge": -0.84, "in_the_perfect_crystal": -0.73}]}, "−3": {"guest": 1.27, "atom_that_it_replaces": 1.46, "nearest_neighbours": [{"element": "S", "count": 6, "mean_charge": -0.87, "in_the_perfect_crystal": -0.73}]}}}, "second_code": {"method": "Our DFT code repeated the stable states in r²SCAN+rVV10 as single points on VASP's structures and spins, with its own PAW files and its own energies of the elements. It then searched each for a lower electronic state, with the spin free and the atoms held. The structures, the band edges, any change in a larger supercell and any hydrogen-like estimate are taken from the first calculation, so those aren't checked.", "levels_above_valence_band": {"(0/−1)": {"VASP_eV": 0.24, "dft_eV": 0.23, "difference_as_percent_of_the_gap": -0.5}, "(−1/−2)": {"VASP_eV": 0.68, "dft_eV": 0.67, "difference_as_percent_of_the_gap": -1.0}}, "formation_energy_from_the_elements_in_mid_gap": {"VASP_eV": 2.0, "dft_eV": 1.91, "difference_as_percent": -4.3}, "search_by_charge": {"0": "It found no state more than 0.05 eV lower.", "−1": "It found no state more than 0.05 eV lower.", "−2": "It found no state more than 0.05 eV lower.", "−3": "It found no state more than 0.05 eV lower."}}, "g0w0": {"method": "Our DFT code ran G₀W₀ from r²SCAN, without spin–orbit coupling, on the host's own cell, with a k-mesh of 5×5×2, and on the defect's closed shells, with the supercell's 54 sites and one k-point. A closed shell's quasiparticle gives the level with the atoms held, and our own code corrects that for the cell's size, taking its charge as a point. It also adds the change that treating the layers as dielectric slabs makes to r²SCAN+rVV10's level in that cell. VASP's energy of the relaxation that follows is added where an electron leaves, and subtracted where one arrives. A level that takes several electrons at once is the mean of its steps. These levels weren't converged in the cell's size or checked against measurements, and a d or f level can depend strongly on the functional from which G₀W₀ starts.", "host's_gap_eV": 1.58, "levels": {"(−1/−2)": {"r²SCAN+rVV10's_level_as_percent_of_HSE06's_gap": 43, "doubt": "Our DFT code warned of this quasiparticle, or it mixes several of r²SCAN's orbitals.", "G₀W₀'s_level_above_its_valence_band_eV": 0.73, "as_percent_of_its_gap": 46, "steps": [{"from_charge": -2, "to_charge": -1, "G₀W₀'s_level_with_the_atoms_held_eV": 0.71, "r²SCAN+rVV10's_relaxation_energy_eV": 0.06, "change_in_a_larger_supercell_eV": -0.03}]}}}}, "HSE06": {"method": {"name": "HSE06 supercell at one k-point, with the atoms relaxed from where r²SCAN+rVV10 left them after a search in PBEsol, and corrected for its size, with r²SCAN+rVV10's changes of energy in a larger supercell of 114 atoms at four k-points", "program": "Our DFT code, after the semilocal runs in VASP 6.6.1, with our own scripts for the search, the relaxations and the size correction", "known_error": "As it's run here, against 18 measured levels of s and p elements on a site (13 in Si or Ge), this method was 0.08 eV off on average, or 9% of the gap (36% at worst), and mostly too high, where guessing mid-gap is 32% off. That passed our mark. The tests of the method as it's run here weren't blind: the calculation, and our rules for which values count, were refined after results on those cases had been seen, though nothing was fitted to them."}, "values": {"host_band_gap_eV": 1.59, "stable_charges": [0, -1, -2], "further_charges_may_be_stable": true, "transition_levels": [{"charges": "0/-1", "above_valence_band_eV": 0.09, "below_conduction_band_eV": 1.5}, {"charges": "-1/-2", "above_valence_band_eV": 0.57, "below_conduction_band_eV": 1.02}], "capture_of_a_carrier": {"check_of_the_relaxation_energy": {"method": "r²SCAN+rVV10 in VASP, on its own structures, corrected for each cell's size", "in_the_first_supercell_at_one_k_point_eV": 0.05, "in_114_atoms_with_four_k_points_eV": 0.02}, "charge_before": -1, "captures": "electron", "zero_phonon_line_eV": 1.02, "relaxation_energy_eV": 0.06, "mean_phonon_energy_meV": null, "huang_rhys_factor": null, "classical_barrier_to_nonradiative_capture_eV": null, "emission_peak_if_radiative_eV": 0.96, "emission_width_at_300_K_eV": 0.13}}}, "DD-RSH-CAM": {"method": {"name": "DD-RSH-CAM supercell at one k-point, with the atoms relaxed from where r²SCAN+rVV10 left them after a search in PBEsol, and corrected for its size, with r²SCAN+rVV10's changes of energy in a larger supercell of 114 atoms at four k-points", "program": "Our DFT code, after the semilocal runs in VASP 6.6.1, with our own scripts for the search, the relaxations and the size correction", "known_error": "As it's run here, against 16 measured levels of s and p elements on a site (13 in Si or Ge), this method was 0.10 eV off on average, or 10% of the gap (42% at worst), and mostly too high, where guessing mid-gap is 31% off. That passed our mark. It gave no value for 2 more. The tests of the method as it's run here weren't blind: the calculation, and our rules for which values count, were refined after results on those cases had been seen, though nothing was fitted to them."}, "values": {"host_band_gap_eV": 1.62, "stable_charges": [0, -1, -2], "further_charges_may_be_stable": true, "transition_levels": [{"charges": "0/-1", "above_valence_band_eV": 0.15, "below_conduction_band_eV": 1.47}, {"charges": "-1/-2", "above_valence_band_eV": 0.61, "below_conduction_band_eV": 1.01}], "capture_of_a_carrier": {"check_of_the_relaxation_energy": {"method": "r²SCAN+rVV10 in VASP, on its own structures, corrected for each cell's size", "in_the_first_supercell_at_one_k_point_eV": 0.05, "in_114_atoms_with_four_k_points_eV": 0.02}, "charge_before": -1, "captures": "electron", "zero_phonon_line_eV": 1.01, "relaxation_energy_eV": 0.05, "mean_phonon_energy_meV": null, "huang_rhys_factor": null, "classical_barrier_to_nonradiative_capture_eV": null, "emission_peak_if_radiative_eV": 0.95, "emission_width_at_300_K_eV": 0.12}}}}, "agreement": "The functionals r²SCAN+rVV10, HSE06 and DD-RSH-CAM agree that this defect can turn negative (an acceptor level), and that it is stable at a charge of 0, −1 and −2. A level counts here however deep it is, and needn't dope the crystal. Further charges may be stable in each. Of the levels that can be compared, (0/−1) differs most: r²SCAN+rVV10, HSE06 and DD-RSH-CAM put it 15%, 6% and 9% of the way up their gaps, and differ by 9% of the gap. These results aren't independent: the hybrids start from r²SCAN+rVV10's structures and spins, or from each other's, and try no other charge, and r²SCAN+rVV10 takes HSE06's band edges.", "formation_energy_from_the_elements_in_mid_gap": {"about": "The guest comes from its element at 0 K, and any atom that it replaces returns to its own, so no compound limits their chemical potentials. The Fermi level is in the middle of HSE06's gap, and each method has its own lowest charge there. The elements have r²SCAN's structures and magnetic orders in each method, but for weak moments and moves worth under 0.05 eV, and any change that r²SCAN found in a larger supercell is added in each. Unless it's noted otherwise, the r²SCAN and rev-vdW-DF2 values are VASP's, shifted by our DFT code's difference from it on single points in r²SCAN. The HSE06 value comes from the same code and supercells as its levels, with no dispersion forces. The rev-vdW-DF2 value comes from single points in VASP on r²SCAN's structures and spins, at each charge within 0.5 eV of the lowest in r²SCAN. HSE06's and rev-vdW-DF2's formation energies haven't been checked against measurements. HSE06's value rests on elemental W, and a hybrid is poorly suited to a metal with partly filled d bands.", "r²SCAN+rVV10": {"program": "VASP, shifted towards our DFT code", "charge": -2, "energy_eV": 1.91}, "HSE06": {"program": "our DFT code", "charge": -2, "energy_eV": 2.3, "by_charge_with_fermi_level_at_valence_band_top_eV": {"0": 3.22, "−1": 3.31, "−2": 3.89}}, "rev-vdW-DF2": {"program": "VASP, shifted towards our DFT code", "charge": -2, "energy_eV": 1.81}, "agreement": {"on_the_sign": "they agree", "spread_eV": 0.49, "spread_as_percent_of_the_mean_size": 24}}, "explaining_quantities": {"about": "These are for the first supercell, and the charges that came out stable, except those whose energy is only an estimate. Each functional relaxes from the last one's structure, and stops once it's predicted to gain under 8 meV more (16 in r²SCAN, after its first step), so distances may be a few hundredths of an Å off its own minimum, or still the last one's. One k-point can split bonds that should be equal, by as much as 6% for a soft centre in a narrow gap, and so a splitting of that size doesn't show a real distortion. A guest's move off its site may be false too. Orbitals are Kohn–Sham ones at the supercell's one k-point, which misses the band edges, and count from that functional's own valence-band top with no correction for the cell's charge, so they aren't transition levels. The nearest atoms needn't all be bonded.", "host_band_edges_on_r²SCAN+rVV10's_structure_with_the_mean_potentials_aligned": {"r²SCAN+rVV10": {"valence_band_top_eV": 0.0, "conduction_band_bottom_eV": 1.15}, "HSE06": {"valence_band_top_eV": -0.25, "conduction_band_bottom_eV": 1.33}}, "host_static_permittivity_in_r²SCAN_principal_values": [5.4, 13.3, 13.3], "r²SCAN+rVV10": {"moments_and_shares": "within VASP's atomic spheres", "nearest_atoms_of_the_replaced_atom_Å": {"S": [2.4, 2.4, 2.41, 2.41, 2.41, 2.41]}, "by_charge": {"0": {"no_atom_moved_in_this_functional": true, "nearest_atoms_Å": {"S": [2.57, 2.57, 2.58, 2.58, 2.59, 2.59]}, "guest_off_its_site_Å": 0.0, "largest_move_of_a_host_atom_Å": 0.2, "the_cell's_moment_μB": 2, "moment_on_the_guest_μB": 0.05, "highest_filled_orbital": {"eV": -0.38, "percent_on_the_guest": 2}, "lowest_empty_orbital": {"eV": -0.12, "percent_on_the_guest": 3}}, "-1": {"no_atom_moved_in_this_functional": true, "nearest_atoms_Å": {"S": [2.56, 2.56, 2.59, 2.59, 2.59, 2.59]}, "guest_off_its_site_Å": 0.01, "largest_move_of_a_host_atom_Å": 0.21, "the_cell's_moment_μB": 1, "moment_on_the_guest_μB": 0.03, "highest_filled_orbital": {"eV": 0.01, "percent_on_the_guest": 3}, "lowest_empty_orbital": {"eV": 0.34, "percent_on_the_guest": 3}}, "-2": {"is_settled": false, "no_atom_moved_in_this_functional": true, "nearest_atoms_Å": {"S": [2.56, 2.56, 2.58, 2.58, 2.58, 2.58]}, "guest_off_its_site_Å": 0.01, "largest_move_of_a_host_atom_Å": 0.19, "the_cell's_moment_μB": 0, "highest_filled_orbital": {"eV": 0.47, "percent_on_the_guest": 3}, "lowest_empty_orbital": {"eV": 0.92, "percent_on_the_guest": 4}}, "-3": {"is_settled": false, "no_atom_moved_in_this_functional": true, "nearest_atoms_Å": {"S": [2.56, 2.56, 2.58, 2.58, 2.58, 2.58]}, "guest_off_its_site_Å": 0.02, "largest_move_of_a_host_atom_Å": 0.2, "the_cell's_moment_μB": 1, "moment_on_the_guest_μB": 0.02, "highest_filled_orbital": {"eV": 1.03, "percent_on_the_guest": 4}, "lowest_empty_orbital": {"eV": 1.24, "percent_on_the_guest": 3}}}}, "HSE06": {"moments_and_shares": "Hirshfeld's and Voronoi's, in our DFT code", "nearest_atoms_of_the_replaced_atom_Å": {"S": [2.39, 2.39, 2.4, 2.4, 2.4, 2.4]}, "by_charge": {"0": {"nearest_atoms_Å": {"S": [2.57, 2.57, 2.58, 2.58, 2.58, 2.58]}, "guest_off_its_site_Å": 0.0, "largest_move_of_a_host_atom_Å": 0.21, "the_cell's_moment_μB": 2, "moment_on_the_guest_μB": 0.11, "highest_filled_orbital": {"eV": -0.47, "percent_on_the_guest": 2}, "lowest_empty_orbital": {"eV": 0.17, "percent_on_the_guest": 4}}, "-1": {"nearest_atoms_Å": {"S": [2.56, 2.56, 2.58, 2.58, 2.59, 2.59]}, "guest_off_its_site_Å": 0.02, "largest_move_of_a_host_atom_Å": 0.22, "the_cell's_moment_μB": 1, "moment_on_the_guest_μB": 0.06, "highest_filled_orbital": {"eV": -0.08, "percent_on_the_guest": 5}, "lowest_empty_orbital": {"eV": 0.76, "percent_on_the_guest": 6}}, "-2": {"no_atom_moved_in_this_functional": true, "nearest_atoms_Å": {"S": [2.56, 2.56, 2.57, 2.57, 2.57, 2.57]}, "guest_off_its_site_Å": 0.01, "largest_move_of_a_host_atom_Å": 0.19, "the_cell's_moment_μB": 0, "highest_filled_orbital": {"eV": 0.46, "percent_on_the_guest": 6}, "lowest_empty_orbital": {"eV": 1.31, "percent_on_the_guest": 5}}, "-3": {"is_settled": false, "no_atom_moved_in_this_functional": true, "nearest_atoms_Å": {"S": [2.56, 2.56, 2.57, 2.57, 2.57, 2.57]}, "guest_off_its_site_Å": 0.02, "largest_move_of_a_host_atom_Å": 0.2, "the_cell's_moment_μB": 1, "moment_on_the_guest_μB": 0.06, "highest_filled_orbital": {"eV": 1.13, "percent_on_the_guest": 5}, "lowest_empty_orbital": {"eV": 1.68, "percent_on_the_guest": 4}}}}, "DD-RSH-CAM": {"moments_and_shares": "Hirshfeld's and Voronoi's, in our DFT code", "nearest_atoms_of_the_replaced_atom_Å": {"S": [2.39, 2.39, 2.4, 2.4, 2.4, 2.4]}, "by_charge": {"0": {"nearest_atoms_Å": {"S": [2.57, 2.57, 2.58, 2.58, 2.59, 2.59]}, "guest_off_its_site_Å": 0.0, "largest_move_of_a_host_atom_Å": 0.21, "the_cell's_moment_μB": 2, "moment_on_the_guest_μB": 0.11, "highest_filled_orbital": {"eV": -0.45, "percent_on_the_guest": 2}, "lowest_empty_orbital": {"eV": 0.25, "percent_on_the_guest": 4}}, "-1": {"nearest_atoms_Å": {"S": [2.56, 2.56, 2.59, 2.59, 2.59, 2.59]}, "guest_off_its_site_Å": 0.01, "largest_move_of_a_host_atom_Å": 0.22, "the_cell's_moment_μB": 1, "moment_on_the_guest_μB": 0.06, "highest_filled_orbital": {"eV": -0.04, "percent_on_the_guest": 4}, "lowest_empty_orbital": {"eV": 0.8, "percent_on_the_guest": 6}}, "-2": {"no_atom_moved_in_this_functional": true, "nearest_atoms_Å": {"S": [2.56, 2.56, 2.57, 2.57, 2.57, 2.57]}, "guest_off_its_site_Å": 0.01, "largest_move_of_a_host_atom_Å": 0.19, "the_cell's_moment_μB": 0, "highest_filled_orbital": {"eV": 0.48, "percent_on_the_guest": 6}, "lowest_empty_orbital": {"eV": 1.37, "percent_on_the_guest": 6}}, "-3": {"is_settled": false, "no_atom_moved_in_this_functional": true, "nearest_atoms_Å": {"S": [2.56, 2.56, 2.57, 2.57, 2.57, 2.57]}, "guest_off_its_site_Å": 0.02, "largest_move_of_a_host_atom_Å": 0.2, "the_cell's_moment_μB": 1, "moment_on_the_guest_μB": 0.05, "highest_filled_orbital": {"eV": 1.11, "percent_on_the_guest": 5}, "lowest_empty_orbital": {"eV": 1.72, "percent_on_the_guest": 4}}}}}, "structure": {"host": {"relaxed_in": "r²SCAN+rVV10", "relaxed_by": "our DFT code", "cell": {"a": 3.17, "c": 12.494}, "sites": [["W", "2c", "1/3", "2/3", 0.25], ["S", "4f", "1/3", "2/3", 0.6249]], "starting_structure": "a measured one from the Crystallography Open Database"}, "defect_in_r²SCAN+rVV10": {"supercell_vectors_Å": [[9.511, 0.0, 0.0], [4.756, 8.237, 0.0], [0.0, 0.0, 12.494]], "the_16_nearest_atoms_from_the_guest_by_charge_Å": {"0": [["S", -1.74, -1.0, 1.6], ["S", -1.74, -1.0, -1.61], ["S", 1.75, -1.02, 1.6], ["S", 1.75, -1.02, -1.61], ["S", 0.0, 2.03, 1.6], ["S", 0.0, 2.03, -1.61], ["W", 3.22, -0.05, 0.0], ["W", 1.57, 2.82, 0.0], ["W", -3.23, -0.04, 0.0], ["W", -1.65, -2.78, -0.01], ["W", -1.58, 2.83, 0.0], ["W", 1.66, -2.79, 0.0], ["S", 0.01, -3.64, 1.53], ["S", 0.01, -3.64, -1.54], ["S", -3.15, 1.83, 1.54], ["S", -3.15, 1.83, -1.54]], "-1": [["S", -1.74, -1.0, 1.6], ["S", -1.74, -1.0, -1.6], ["S", 1.76, -1.02, 1.6], ["S", 1.76, -1.02, -1.61], ["S", -0.01, 2.04, -1.6], ["S", -0.01, 2.04, 1.61], ["W", 3.22, -0.07, 0.0], ["W", 1.55, 2.83, 0.0], ["W", -1.64, -2.78, 0.0], ["W", -3.23, -0.03, 0.0], ["W", -1.61, 2.83, 0.0], ["W", 1.65, -2.81, 0.0], ["S", 3.14, 1.82, -1.53], ["S", 3.14, 1.81, 1.53], ["S", 0.0, -3.64, 1.54], ["S", 0.0, -3.64, -1.54]], "-2, not settled": [["S", -1.73, -1.0, 1.6], ["S", -1.73, -1.0, -1.6], ["S", 1.76, -1.0, 1.6], ["S", 1.76, -1.0, -1.6], ["S", 0.01, 2.02, 1.6], ["S", 0.01, 2.03, -1.6], ["W", -3.21, -0.02, 0.0], ["W", -1.63, -2.77, 0.0], ["W", 3.22, -0.01, 0.0], ["W", 1.59, 2.81, 0.0], ["W", 1.67, -2.77, 0.0], ["W", -1.56, 2.83, 0.0], ["S", 0.02, -3.62, -1.54], ["S", 0.02, -3.62, 1.54], ["S", -3.14, 1.84, 1.54], ["S", -3.14, 1.84, -1.54]], "-3, not settled": [["S", -1.73, -0.99, 1.61], ["S", -1.72, -0.99, -1.63], ["S", 1.75, -0.99, 1.61], ["S", 1.74, -0.99, -1.62], ["S", 0.01, 2.02, 1.6], ["S", 0.01, 2.01, -1.62], ["W", -1.63, -2.77, -0.01], ["W", -3.22, -0.02, -0.01], ["W", 1.66, -2.76, -0.01], ["W", -1.56, 2.82, -0.01], ["W", 3.23, -0.02, -0.01], ["W", 1.59, 2.81, -0.01], ["S", 0.02, -3.63, 1.53], ["S", -3.14, 1.84, 1.53], ["S", 0.02, -3.63, -1.55], ["S", -3.14, 1.84, -1.55]]}}}, "notes": {"on all the methods": ["Charges from +2 to −4 were calculated, in a supercell of 54 atoms whose images lie 9.5 Å apart. There, at one mean-value k-point, away from Γ, VASP relaxed 57 defect structures with PBEsol, and then, with r²SCAN+rVV10, the best at each charge that the defect held. A relaxation stops, often at its first step in the second functional, once it is predicted to gain under 4 meV more in the first or 8 meV in the second (16 after its first step), and that gain is counted. One that runs out of steps may have up to 50 meV left. The size correction (after Kumagai and Oba) uses a static permittivity of 5.4 to 13.3 by axis. That correction takes the crystal as uniform, and served for the search's comparisons of sites, structures and spins in PBEsol and r²SCAN+rVV10, and for relaxation energies. For the formation energies and levels it was then replaced, in each functional and supercell, by a like correction for a Gaussian charge in a stack of dielectric slabs, one for each layer, with 0.8 Å of vacuum between them and the same overall permittivities. That includes a dipole across the nearest gap between layers, whose size was matched to the far atoms' potentials. None of the tests against measurements used the slabs. Of the structures in PBEsol, 28 began from random distortions, at charges of +1, 0, −1, −2 and −3, and three of these came to no usable end. Where PBEsol left other forms near the best there, the lowest few were relaxed in r²SCAN+rVV10 too. That stage found no clearly lower state that is counted.", "Only the nearest neighbours are listed, so longer bonds may be left out.", "Every value leaves out spin–orbit coupling, which in r²SCAN+rVV10 narrows the host's gap by 0.05 eV (4%).", "The host was relaxed with its symmetry kept. On a coarser k-mesh that both codes took, VASP's gap with the supercell's PAW files differs from our DFT code's in HSE06 by +0.033 eV (+2.1%), and in DD-RSH-CAM by +0.042 eV (+2.6%). The conduction-band bottom is set by our DFT code's gap, so depths below it from VASP's cells would change by as much against VASP's own.", "DD-RSH-CAM's share of exact exchange comes from the electronic permittivity in r²SCAN, and wasn't made self-consistent. Fitted to the screening in the random-phase approximation on r²SCAN's bands, its inverse range is 1.40 Å⁻¹.", "The search can still miss a lower structure. In 91 settled defects of a random sample, twelve further random starting structures at each charge that they held lowered the least energy at some Fermi level by over 0.1 eV in 11, in r²SCAN's first supercell. The median of those falls was 0.4 eV (17% of the gap), and the largest 1.9 eV. Counting unstable charges too, 27 of 424 states fell by over 0.1 eV. This record's values include no such further random structures.", "To scale any error here, 0.1 eV is 6.3% of this crystal's gap in HSE06. The tests and other runs of ours that the methods' notes cite mostly used earlier builds of the programs."], "on r²SCAN+rVV10": ["Aligned by the mean electrostatic potential, HSE06's valence-band top lies 0.25 eV below r²SCAN+rVV10's, and its conduction-band bottom 0.19 eV above r²SCAN+rVV10's, whose gap is 1.15 eV with the supercell's settings. Unless it is said below, a deep level stays put while those edges move, so its depth changes by that edge's shift.", "With r²SCAN+rVV10, VASP also relaxed the states that are stable or nearly so in a larger supercell, of 114 atoms whose images lie 13.8 Å apart, and corrected them likewise. That changed their energies by −0.40 eV at 0, −0.38 eV at −1, −0.41 eV at −2 and −0.36 eV at −3. In that cell they and the perfect crystal were last relaxed with four k-points in place of one, which by itself changed their energies by up to 0.03 eV. The results include those changes, while the structures and the relaxation that follows a capture are the first cell's. Any other charge takes the change of the nearest one that was repeated. Counting from the valence-band top, the first cell alone gave (0/−1) at 0.21 eV; (−1/−2) at 0.71 eV; (−2/−3) at 1.45 eV. Not all of that is settled. A still larger cell might move the formation energy by up to as much again, either way.", "No positive state was found to be stable in the gap (though the crossing (+1/0) lies only 0.49 eV inside the valence band).", "At a charge of −2, it has 6 S at 2.57 Å, where W had 6 S at 2.41 Å. At a charge of −1, with one unpaired electron and 78% of the atoms' spin on four W, it has 6 S at 2.56 to 2.59 Å, where W had 6 S at 2.41 Å. At a charge of −3, with one unpaired electron and 73% of the atoms' spin on six W, it has 6 S at 2.57 Å, where W had 6 S at 2.41 Å. At a charge of 0, with two unpaired electrons and 82% of the atoms' spin on six W, it has 6 S at 2.58 Å, where W had 6 S at 2.41 Å.", "At a charge of −1 the defect can capture an electron from the conduction-band bottom, which frees 0.90 eV. The atoms then move, by 1.2 amu^½ Å in mass-weighted distance, and give 0.05 eV to phonons, so the emission peaks at 0.84 eV. They relax too little within the cell for the phonons' energy to be told from noise, but by a classical estimate the band is 0.12 eV wide at half its height at 300 K. As it came, that energy is 29 meV, for a Huang–Rhys factor of 1.8, which is only for information. The two states' parabolas cross 3.3 eV up, which is the classical barrier to capture without light. Any error in HSE06's gap passes into these energies. With so little relaxation the barrier can't be told from noise either. In our tests of an earlier version of this method in GaN, emission peaks were 0.15 to 0.9 eV too low, or 4 to 26% of its gap.", "Each layer's mean position in its plane was held, since in a supercell one defect can make whole layers slide, as it couldn't in a large crystal. The spin isn't settled, since in the first supercell, with two unpaired electrons the charge of −2 lies only about 0.11 eV higher than with none.", "At a charge of −3 the last electron lies on the host, is repelled by the defect, and is bound by less than the conduction-band bottom moves from r²SCAN to HSE06, so that charge isn't counted. Whether a charge more negative than −2 is stable isn't known, since that turns on an energy that this method can't give.", "These numbers aren't settled, and are only for information. With the Fermi level at the valence-band top, the formation energy came out at 7.20 eV at a charge of −3 and 9.57 eV at −4. Counted from the valence-band top, the runs put the level (−2/−3) at 1.50 eV.", "At a charge of +1, where it isn't stable, the last carriers may be the band's own, which only so small a cell holds near the defect.", "The chemical potentials rest on energies at 0 K in r²SCAN+rVV10, by our DFT code, of the elements, the host and any competing phases, each relaxed within its symmetry and searched for lower magnetic states in small cells. Those phases were picked from lists of known and predicted crystals by earlier calculations and learned potentials' estimates, so one may have been missed. Unmeasured cells that seem to be only the host with a little of the guest weren't counted."], "on HSE06": ["Our DFT code then relaxed the perfect cell and eight of the defect's structures in HSE06, on the same lattice but without dispersion forces. The perfect cell's atoms moved by up to 0.01 Å, which gained 0.04 eV, and the defect's structures were given the same moves beforehand. The valence-band top and the gap of 1.59 eV are HSE06's by our DFT code for the crystal's own cell, whose atoms were relaxed likewise, but on a k-mesh and with its symmetry kept. That widened the gap by 0.01 eV.", "A charge of −3 isn't counted, since in r²SCAN the last carrier at −3 lies on the host, and is repelled by the defect.", "At each structure's end our DFT code searched for a lower electronic state, with the net spin free. The atoms were held in that search, so it can miss a state that is lower only once they have moved. For the states that count it found none more than 0.03 eV lower.", "With r²SCAN+rVV10, VASP also relaxed the states that are stable or nearly so in a larger supercell, of 114 atoms whose images lie 13.8 Å apart, and corrected them likewise. That changed their energies by −0.40 eV at 0, −0.38 eV at −1, −0.41 eV at −2 and −0.36 eV at −3. In that cell they and the perfect crystal were last relaxed with four k-points in place of one, which by itself changed their energies by up to 0.03 eV. HSE06 wasn't run in that cell, and its energies at those charges are given the same changes. Any other charge takes the change of the nearest one that was repeated.", "As the Fermi level rises through the gap, the defect's charge seems to go from 0 to −1, then −2, then −3. (0/−1) lies 0.09 eV above the valence-band top and 1.50 eV below the conduction-band bottom. (−1/−2) lies 0.57 eV above the valence-band top and 1.02 eV below the conduction-band bottom. (−2/−3) isn't settled, and came out 1.39 eV above the valence-band top and 0.20 eV below the conduction-band bottom. No positive state was found to be stable in the gap.", "Counting from the valence-band top, the study from r²SCAN+rVV10's energies, in HSE06's gap of 1.58 eV on r²SCAN's structure, has (0/−1) at 0.24 eV; (−1/−2) at 0.68 eV; (−2/−3) at 1.50 eV. Not all of that study's levels are settled.", "At a charge of −2, it has 6 S at 2.57 Å, where W had 6 S at 2.40 Å. At a charge of −1, with one unpaired electron and 74% of the atoms' spin on five W, it has 6 S at 2.58 Å, where W had 6 S at 2.40 Å. At a charge of −3, with one unpaired electron and 57% of the atoms' spin on five W and one Ca, it has 6 S at 2.57 Å, where W had 6 S at 2.40 Å. At a charge of 0, with two unpaired electrons and 76% of the atoms' spin on six W and one Ca, it has 6 S at 2.58 Å, where W had 6 S at 2.40 Å.", "In HSE06 some of the charge is in a band at a charge of +1, so that state is left out.", "The defect's own relaxation in HSE06 gained 0.01 eV at 0, 0.01 eV at −1, 0.00 eV at −2, 0.00 eV at −3 and 0.01 eV at −4.", "At a charge of −1 the defect can capture an electron from the conduction-band bottom, which frees 1.02 eV. The atoms then move, by 1.2 amu^½ Å in mass-weighted distance, and give 0.06 eV to phonons, so the emission peaks at 0.96 eV. They relax too little within the cell for the phonons' energy to be told from noise, but by a classical estimate the band is 0.13 eV wide at half its height at 300 K. As it came, that energy is 27 meV, for a Huang–Rhys factor of 2.0, which is only for information. The two states' parabolas cross 4.1 eV up, which is the classical barrier to capture without light. Any error in HSE06's gap passes into these energies. With so little relaxation the barrier can't be told from noise either. This hybrid's light, as it's calculated here, wasn't checked against measurement.", "Each layer's mean position in its plane was held, since in a supercell one defect can make whole layers slide, as it couldn't in a large crystal. That near the conduction-band bottom, and at so high a charge, (−2/−3) may not lie in the gap at all, given the error of the correction for the cell's size."], "on DD-RSH-CAM": ["Our DFT code then relaxed the perfect cell and eight of the defect's structures in DD-RSH-CAM, on the same lattice but without dispersion forces. The perfect cell's atoms moved by up to 0.01 Å, which gained 0.03 eV, and the defect's structures were given the same moves beforehand. The valence-band top and the gap of 1.62 eV are DD-RSH-CAM's by our DFT code for the crystal's own cell, whose atoms were relaxed likewise, but on a k-mesh and with its symmetry kept. That widened the gap by 0.01 eV. DD-RSH-CAM's share of exact exchange falls from 100% at short range to 9% at long range, which is the inverse of the crystal's electronic permittivity, and is half way between at 0.3 Å. Where a band edge is made of d levels whose shell isn't full, DD-RSH-CAM's gap can be far too wide: by 1 to 3 eV in the monoxides from MnO to NiO (Liu et al., 2020, J. Phys.: Condens. Matter 32, 015502). In our tests it is 0.7 eV too wide in TiO₂, whose shell is empty, and in LiCoO₂, whose cobalt has no moment, it is 6.5 eV where HSE06 gives 4.2.", "A charge of −3 isn't counted, since in r²SCAN the last carrier at −3 lies on the host, and is repelled by the defect.", "At each structure's end our DFT code searched for a lower electronic state, with the net spin free. The atoms were held in that search, so it can miss a state that is lower only once they have moved. For the states that count it found none more than 0.03 eV lower.", "With r²SCAN+rVV10, VASP also relaxed the states that are stable or nearly so in a larger supercell, of 114 atoms whose images lie 13.8 Å apart, and corrected them likewise. That changed their energies by −0.40 eV at 0, −0.38 eV at −1, −0.41 eV at −2 and −0.36 eV at −3. In that cell they and the perfect crystal were last relaxed with four k-points in place of one, which by itself changed their energies by up to 0.03 eV. DD-RSH-CAM wasn't run in that cell, and its energies at those charges are given the same changes. Any other charge takes the change of the nearest one that was repeated.", "As the Fermi level rises through the gap, the defect's charge seems to go from 0 to −1, then −2, then −3. (0/−1) lies 0.15 eV above the valence-band top and 1.47 eV below the conduction-band bottom. (−1/−2) lies 0.61 eV above the valence-band top and 1.01 eV below the conduction-band bottom. (−2/−3) isn't settled, and came out 1.43 eV above the valence-band top and 0.18 eV below the conduction-band bottom. No positive state was found to be stable in the gap.", "Counting from the valence-band top, the study from r²SCAN+rVV10's energies, in HSE06's gap of 1.6 eV, has (0/−1) at 0.24 eV; (−1/−2) at 0.68 eV; (−2/−3) at 1.50 eV. That puts (0/−1) 1.34 eV, (−1/−2) 0.90 eV and (−2/−3) 0.08 eV below HSE06's conduction-band bottom. Not all of that study's levels are settled.", "At a charge of −2, it has 6 S at 2.57 Å, where W had 6 S at 2.40 Å. At a charge of −1, with one unpaired electron and 67% of the atoms' spin on four W, it has 6 S at 2.56 to 2.59 Å, where W had 6 S at 2.40 Å. At a charge of −3, with one unpaired electron and 57% of the atoms' spin on five W and one Ca, it has 6 S at 2.57 Å, where W had 6 S at 2.40 Å. At a charge of 0, with two unpaired electrons and 76% of the atoms' spin on six W and one Ca, it has 6 S at 2.58 Å, where W had 6 S at 2.40 Å.", "In DD-RSH-CAM some of the charge is in a band at a charge of +1, so that state is left out.", "The defect's own relaxation in DD-RSH-CAM gained 0.01 eV at 0, 0.01 eV at −1, 0.00 eV at −2, 0.00 eV at −3 and 0.01 eV at −4.", "At a charge of −1 the defect can capture an electron from the conduction-band bottom, which frees 1.01 eV. The atoms then move, by 1.2 amu^½ Å in mass-weighted distance, and give 0.05 eV to phonons, so the emission peaks at 0.95 eV. They relax too little within the cell for the phonons' energy to be told from noise, but by a classical estimate the band is 0.12 eV wide at half its height at 300 K. As it came, that energy is 28 meV, for a Huang–Rhys factor of 1.9, which is only for information. The two states' parabolas cross 4.4 eV up, which is the classical barrier to capture without light. Any error in DD-RSH-CAM's gap passes into these energies. With so little relaxation the barrier can't be told from noise either. This hybrid's light, as it's calculated here, wasn't checked against measurement.", "Each layer's mean position in its plane was held, since in a supercell one defect can make whole layers slide, as it couldn't in a large crystal. That near the conduction-band bottom, and at so high a charge, (−2/−3) may not lie in the gap at all, given the error of the correction for the cell's size."]}, "run_times": ["HSE06 single point, with a search for lower states, in our DFT code (54 atoms): 169 s on 8 vCPUs (AMD EPYC).", "HSE06 relaxation, with a search for lower states, in our DFT code (54 atoms): 97 s on 8 vCPUs (AMD EPYC).", "HSE06 band edges of the host in our DFT code (6 atoms): 5 s on 16 vCPUs (AMD EPYC).", "HSE06 relaxation of the host's own cell in our DFT code (6 atoms): 15 s on 8 vCPUs (AMD EPYC).", "HSE06 band edges of the host in our DFT code (6 atoms): 19 s on 8 vCPUs (AMD EPYC).", "HSE06 relaxation, with a search for lower states, in our DFT code, 8 runs (54 atoms): 15 to 47 s each on one H200.", "DD-RSH-CAM single point, with a search for lower states, in our DFT code (54 atoms): 373 s on 8 vCPUs (AMD EPYC).", "DD-RSH-CAM relaxation, with a search for lower states, in our DFT code (54 atoms): 121 s on 8 vCPUs (AMD EPYC).", "DD-RSH-CAM band edges of the host in our DFT code (6 atoms): 8 s on 16 vCPUs (AMD EPYC).", "DD-RSH-CAM relaxation of the host's own cell in our DFT code (6 atoms): 13 s on 8 vCPUs (AMD EPYC).", "DD-RSH-CAM band edges of the host in our DFT code (6 atoms): 12 s on 8 vCPUs (AMD EPYC).", "DD-RSH-CAM relaxation, with a search for lower states, in our DFT code, 8 runs (54 atoms): 31 to 55 s each on one H200.", "HSE06 single point, with a search for lower states, in our DFT code (54 atoms): 10 s on one H100.", "DD-RSH-CAM single point, with a search for lower states, in our DFT code (54 atoms): 12 s on one H100.", "HSE06 single point of a reference in our DFT code, 2 runs (1 atoms): 14 to 21 s each on 8 vCPUs (AMD EPYC, Intel Xeon).", "r²SCAN+rVV10 single point, with a search for lower states, in our DFT code, 5 runs (54 atoms): 24 to 314 s each on 8 vCPUs (AMD EPYC, AMD EPYC 9755, Intel Xeon).", "r²SCAN+rVV10 single point of a reference in our DFT code, 2 runs (1 atoms): 4 to 5 s each on 8 vCPUs (Intel Xeon).", "G₀W₀ of the host in our DFT code (6 atoms): 26 s on 16 vCPUs (Intel Xeon).", "G₀W₀ of a doped supercell in our DFT code (54 atoms): 56 s on 16 vCPUs (Intel Xeon)."]}